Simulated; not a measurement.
{"formula": "Y4AsPTe2", "space_group": "P2/m", "property": "plasma frequency and Fermi velocity", "method": {"name": "r²SCAN+rVV10", "program": "The DFT code and BoltzTraP2 26.3.1", "known_error": "In our tests on 28 metals, its plasma frequencies missed the measured ones by 13% in the median and were mostly too high, most of all in the magnets Fe and FeSn, at 1.7 and 2.6 times the measured."}, "notes": ["BoltzTraP2 interpolated the bands from 5590 irreducible k-points. The sums over the Fermi surface are at 300 K, without spin–orbit coupling. The plasma frequency is Drude's, unscreened. All electrons are taken to have one mean free path λ, which isn't calculated. Correlations that make electrons heavier are left out."], "structure": {"cell": {"a": 7.185, "b": 4.147, "c": 7.424, "beta": 108.87}, "sites": [["Y", "2m", 0.2675, 0, 0.7869], ["Y", "2n", 0.2438, 0.5, 0.2155], ["As", "1a", 0, 0, 0], ["P", "1e", 0.5, 0.5, 0], ["Te", "1f", 0, 0.5, 0.5], ["Te", "1g", 0.5, 0, 0.5]], "relaxed_in": "r²SCAN+rVV10", "starting_structure": "a calculated one from the Alexandria database"}, "values": {"plasma_frequency_eV": 3.82, "rms_fermi_velocity_1e5_m_per_s": 6.17, "resistivity_times_mean_free_path_1e-16_ohm_m2": 21.7, "lowest_plasma_frequency_eV": 2.79, "highest_plasma_frequency_eV": 4.25, "resistivity_times_mean_free_path_along_best_axis_1e-16_ohm_m2": 17.6, "resistivity_times_mean_free_path_along_worst_axis_1e-16_ohm_m2": 39.4}, "ground_state": {"method": "r²SCAN+rVV10", "program": "dft", "energy_above_hull_meV_per_atom": 15, "magnetic_order": "none"}, "notes_on_the_results": {"notes": ["The plasma frequency is 4.25 eV along b, 4.23 along a and 2.79 normal to the ab plane, with a root mean square of 3.82. On their own k-mesh, these sums have 0.38 states per eV and atom at the Fermi level.", "The resistivity times λ is 17.6 × 10⁻¹⁶ Ω m² along b, 17.8 along a and 39.4 normal to the ab plane, with a harmonic mean of 21.7."]}, "run_times": {"this_property": ["r²SCAN+rVV10 single point with band energies, 11 runs (8 atoms, 240 k-points): from 9 s (bands at 110 k-points) to 38 s (bands at 1,863 k-points) on 16 vCPUs (AMD EPYC), summing to 3.7 min.", "BoltzTraP2, band interpolation and Boltzmann transport, 4 runs (8 atoms, 4 bands): from 3 s (110 irreducible k-points) to 18 s (2,006 irreducible k-points) on 4 vCPUs (AMD EPYC), summing to 28 s.", "BoltzTraP2, band interpolation and Boltzmann transport (8 atoms, 4 bands, 5,590 irreducible k-points): 67 s on 32 vCPUs (Intel Xeon).", "Together these used 97 vCPU-minutes."]}}